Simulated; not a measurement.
{"conductor": "Ru (hcp)", "boundary": "(10-11)[1-210] symmetric tilt boundary", "disorientation_deg": 58, "guest": "W", "series": ["The resistance that guests add to the (10-11)[1-210] symmetric tilt boundary of Ru (hcp)", "The resistance that W adds to conductors' grain boundaries"], "method": "Landauer transmission at zero bias between two semi-infinite perfect crystals, from plane-wave PAW DFT in our DFT code, in r²SCAN, PBEsol and LAK (the meta-GGA of Lebeda, Aschebrock and Kümmel), all on one structure. The junction's potential comes from a slab of 46 atoms, with about 15 Å or more of each crystal, k-points that span 38 Å or more, a Gaussian smearing of 0.1 eV and no search for lower electronic states. Each crystal's potential comes from a bulk run of its own. The plane waves fade out smoothly around 450 eV in r²SCAN, 360 eV in PBEsol and 570 eV in LAK. The conductance per area, G, is averaged over the electrons' energies at 300 K, with the atoms at rest, and is summed over 1,643 inequivalent k-points in r²SCAN, which the program refined. With G₁ and G₂ the perfect crystals' ballistic conductances, the specific resistance is 1/G − (1/G₁ + 1/G₂)/2, a formula that takes the arriving electrons' directions to be randomised. 1 fΩ m² is 10⁻¹⁵ Ω m². Those sizes and methods are of the cell with 7.6 guests per nm². The clean boundary has the same cutoffs, in its own repeat.", "structure_found_by": "The clean boundary is flat, ordered and at 0 K. 1,969 trials on interatomic potentials, ranked by the learned potential PET-MAD, proposed its forms. r²SCAN relaxed the best in a periodic bicrystal, whose boundaries are about 14 Å apart, and this is the lowest that ended soundly, or the simplest that ties with it. It was then set between two perfect crystals at r²SCAN's lattice, which were held at the offset of that bicrystal's grains, and r²SCAN relaxed the 19 Å between them again, in a slab with about 7 Å or more of each. At 1.52 guests per nm², a learned potential proposed the guest's sites, r²SCAN relaxed 4 of them, and the lowest sound one was taken. Each denser cell starts from that site in a smaller repeat, with no new search, so it needn't be the lowest form at its coverage, and whether it would form wasn't calculated. Every cell was relaxed as a bicrystal with guests at one of its two boundaries, whose grains could part and slide, and then between perfect crystals as the clean one was. The guests are an ordered array, and not a random one. The dilute guest had no moment over 0.1 μB, so no cell has spin.", "tests": "On 15 ordered grain boundaries in 11 conductors, 25 Å of each crystal in the slab changed the resistance by at most 0.5%. Relaxing a region about 10 Å thicker around each of those boundaries changed its resistance by at most 2%. As a second code, SIESTA with TBtrans repeated 200 of our smaller ordered boundaries in PBEsol, on the same structures and by the same formula. Of those, 95 had a guest, and 183 were drawn at random. It gave no result on 2 more. Our DFT code's whole resistance differed from SIESTA's by a median 1.3%, and by at most 20%. In seven null tests, in which the guest was the host's own atom in a shaken supercell, the resistance came within 1.5% of the clean boundary's, and our margin for a real change is twice that. Without the refined run, what the guests add in the main method moved by a median 0.2% of the clean boundary's resistance, and by at most 3%, in 51 cells of 19 cases. A null test at copper's coherent twin was then 3.6% off, so without that run the margin is 7% at a boundary that reflects under a tenth.", "lab_check": "We found no usable measurement of what a known amount of an impurity adds to a boundary's resistance. On elemental metals' clean boundaries this method missed its lab check, as in earlier studies, since real polycrystals resisted up to several times as much.", "the_dilute_site": {"about": "In r²SCAN, PBEsol and RPBE, on r²SCAN's structures, scaled to each method's lattice, at a fixed length and at 0 K. A negative energy favours the boundary over the guest's lowest site in the bulk. In 20 tests, twice the area moved such an energy by about 0.04 eV on average (3 to 6% of the mean size), and by 0.2 eV at most. The lab check above isn't of these energies.", "sort": "in place of Ru", "distance_from_the_boundary's_plane_A": 0.0, "segregation_energy_eV": {"r²SCAN": -0.21, "PBEsol": -0.24, "RPBE": -0.19}}, "by_coverage": [{"guests_per_nm2": 1.52, "guests'_spacing_along_their_rows_and_between_those_A": [8.3, 7.9], "doubts": ["Some of these results are doubtful; see the notes after them."], "results": {"r²SCAN": {"specific_resistance_fOhm_m2": 0.327, "conductance_per_fOhm_m2": 1.061, "perfect_crystal's_ballistic_conductance_per_fOhm_m2": 1.62, "percent_of_channels_reflected": 34.7, "program's_estimate_of_the_k_sum's_error_in_the_conductance_percent": 0.8}, "PBEsol": {"specific_resistance_fOhm_m2": 0.324, "conductance_per_fOhm_m2": 1.061, "perfect_crystal's_ballistic_conductance_per_fOhm_m2": 1.62, "percent_of_channels_reflected": 34.4, "program's_estimate_of_the_k_sum's_error_in_the_conductance_percent": 0.7}, "LAK": {"specific_resistance_fOhm_m2": 0.334, "conductance_per_fOhm_m2": 1.055, "perfect_crystal's_ballistic_conductance_per_fOhm_m2": 1.63, "percent_of_channels_reflected": 35.2, "program's_estimate_of_the_k_sum's_error_in_the_conductance_percent": 0.8}}, "clean_boundary's_specific_resistance_fOhm_m2": {"r²SCAN": 0.284, "PBEsol": 0.284, "LAK": 0.288}, "added_resistance_fOhm_m2": {"r²SCAN": 0.042, "PBEsol": 0.04, "LAK": 0.046}, "added_as_percent_of_the_clean": {"r²SCAN": 15, "PBEsol": 14, "LAK": 16}, "agreement": "All 3 methods with a value have it raise the resistance, by 14% to 16%.", "in_r²SCAN": {"guest's_neighbours_within_1.25_times_its_shortest_bonds_A": {"Ru": [2.62, 2.62, 2.63, 2.71, 2.71, 2.74, 2.74, 2.74, 2.74, 2.89, 2.89, 2.89, 2.89]}, "widening_over_the_clean_boundary_A": 0.02, "grains'_slide_from_the_start_A": 0.0, "largest_change_in_a_distance_under_3.5_A_from_the_start_A": 0.0, "guest's_Bader_charge_e": 0.89}, "notes_on_the_results": {"doubts": ["In r²SCAN and PBEsol and LAK this cell or the clean one lacks the second, refined self-consistent run, so their difference is less sure."]}}, {"guests_per_nm2": 2.53, "guests'_spacing_along_their_rows_and_between_those_A": [6.3, 6.2], "doubts": ["Some of these results are doubtful; see the notes after them."], "results": {"r²SCAN": {"specific_resistance_fOhm_m2": 0.36, "conductance_per_fOhm_m2": 1.025, "perfect_crystal's_ballistic_conductance_per_fOhm_m2": 1.62, "percent_of_channels_reflected": 36.9, "program's_estimate_of_the_k_sum's_error_in_the_conductance_percent": 0.7}, "PBEsol": {"specific_resistance_fOhm_m2": 0.355, "conductance_per_fOhm_m2": 1.027, "perfect_crystal's_ballistic_conductance_per_fOhm_m2": 1.62, "percent_of_channels_reflected": 36.5, "program's_estimate_of_the_k_sum's_error_in_the_conductance_percent": 0.6}, "LAK": {"specific_resistance_fOhm_m2": 0.371, "conductance_per_fOhm_m2": 1.016, "perfect_crystal's_ballistic_conductance_per_fOhm_m2": 1.63, "percent_of_channels_reflected": 37.6, "program's_estimate_of_the_k_sum's_error_in_the_conductance_percent": 0.7}}, "clean_boundary's_specific_resistance_fOhm_m2": {"r²SCAN": 0.284, "PBEsol": 0.284, "LAK": 0.288}, "added_resistance_fOhm_m2": {"r²SCAN": 0.076, "PBEsol": 0.072, "LAK": 0.083}, "added_as_percent_of_the_clean": {"r²SCAN": 27, "PBEsol": 25, "LAK": 29}, "agreement": "All 3 methods with a value have it raise the resistance, by 25% to 29%.", "in_r²SCAN": {"guest's_neighbours_within_1.25_times_its_shortest_bonds_A": {"Ru": [2.63, 2.63, 2.64, 2.7, 2.7, 2.75, 2.75, 2.75, 2.75, 2.89, 2.89, 2.89, 2.89]}, "widening_over_the_clean_boundary_A": 0.03, "grains'_slide_from_the_start_A": 0.0, "largest_change_in_a_distance_under_3.5_A_from_the_start_A": 0.04, "guest's_Bader_charge_e": 0.9}, "notes_on_the_results": {"doubts": ["In r²SCAN and PBEsol and LAK this cell or the clean one lacks the second, refined self-consistent run, so their difference is less sure."]}}, {"guests_per_nm2": 7.6, "guests'_spacing_along_their_rows_and_between_those_A": [2.7, 4.9], "doubts": ["Some of these results are doubtful; see the notes after them."], "results": {"r²SCAN": {"specific_resistance_fOhm_m2": 0.494, "conductance_per_fOhm_m2": 0.9015, "perfect_crystal's_ballistic_conductance_per_fOhm_m2": 1.63, "percent_of_channels_reflected": 44.5, "program's_estimate_of_the_k_sum's_error_in_the_conductance_percent": 0.6}, "PBEsol": {"specific_resistance_fOhm_m2": 0.488, "conductance_per_fOhm_m2": 0.9041, "perfect_crystal's_ballistic_conductance_per_fOhm_m2": 1.62, "percent_of_channels_reflected": 44.1, "program's_estimate_of_the_k_sum's_error_in_the_conductance_percent": 0.6}, "LAK": {"specific_resistance_fOhm_m2": 0.514, "conductance_per_fOhm_m2": 0.8867, "perfect_crystal's_ballistic_conductance_per_fOhm_m2": 1.63, "percent_of_channels_reflected": 45.6, "program's_estimate_of_the_k_sum's_error_in_the_conductance_percent": 0.6}}, "clean_boundary's_specific_resistance_fOhm_m2": {"r²SCAN": 0.284, "PBEsol": 0.284, "LAK": 0.288}, "added_resistance_fOhm_m2": {"r²SCAN": 0.21, "PBEsol": 0.204, "LAK": 0.226}, "added_as_percent_of_the_clean": {"r²SCAN": 74, "PBEsol": 72, "LAK": 78}, "agreement": "All 3 methods with a value have it raise the resistance, by 72% to 78%.", "in_r²SCAN": {"guest's_neighbours_within_1.25_times_its_shortest_bonds_A": {"Ru": [2.61, 2.63, 2.63, 2.78, 2.78, 2.78, 2.78, 2.91, 2.91, 2.91, 2.91], "W": [2.7, 2.7]}, "widening_over_the_clean_boundary_A": 0.1, "grains'_slide_from_the_start_A": 0.01, "largest_change_in_a_distance_under_3.5_A_from_the_start_A": 0.05, "guest's_Bader_charge_e": 0.73}, "notes_on_the_results": {"doubts": ["In r²SCAN and PBEsol and LAK this cell or the clean one lacks the second, refined self-consistent run, so their difference is less sure."]}}], "the_boundary": {"about": "In r²SCAN, for the clean boundary in the periodic bicrystal. A bond joins atoms within 3.24 Å. An atom is disturbed if its neighbours lie, as a root mean square, over a tenth of the shortest bond from their places in either grain.", "lattice_constants_A": [2.704, 2.704, 4.262], "energy_J_m2": 0.591, "excess_volume_A3_per_A2": 0.06, "repeat's_area_A2": 13.2, "the_boundary's_plane_is": "a mirror", "disturbed_atoms_per_nm2": 15.2, "net_bonds_missing_per_nm2": 0.0, "shortest_distances_A": {"bicrystal": {"Ru–Ru": 2.53}, "bulk": {"Ru–Ru": 2.64}}}, "structure_at_7.6_guests_per_nm2": {"guest's_place_among_the_atoms_between_counted_from_0": 9, "repeat_in_the_plane_A": [[2.7041, 0.0, 0.0], [-1.352, 4.8633, 0.0]], "lower_crystal": {"fills_the_heights_below_A": 5.165, "vectors_A": [[-2.7041, 0.0, 0.0], [-1.3521, -4.8633, 0.0], [1.352, 1.1277, 2.0524]], "atoms_A": [["Ru", -2.032, 5.607, 6.362], ["Ru", -0.68, 4.115, 8.072]]}, "atoms_between_A": [["Ru", 0.673, 2.99, 6.017], ["Ru", 2.025, 0.745, 6.365], ["Ru", -0.679, 4.119, 8.073], ["Ru", 0.673, 1.878, 8.411], ["Ru", 2.025, 0.391, 10.121], ["Ru", -0.679, 2.996, 10.467], ["Ru", 0.673, 1.498, 12.171], ["Ru", 0.673, 4.1, 12.543], ["Ru", 0.674, 0.387, 14.482], ["W", -0.678, 2.644, 14.482], ["Ru", 0.674, 4.1, 16.421], ["Ru", 0.674, 1.498, 16.792], ["Ru", -0.678, 2.996, 18.496], ["Ru", 2.027, 0.392, 18.843], ["Ru", 0.675, 1.88, 20.552], ["Ru", -0.677, 4.12, 20.891], ["Ru", 2.027, 0.747, 22.599], ["Ru", 0.675, 2.992, 22.947]], "upper_crystal": {"fills_the_heights_above_A": 23.799, "vectors_A": [[2.7041, 0.0, 0.0], [1.3521, 4.8633, 0.0], [-1.352, -1.1277, 2.0524]], "atoms_A": [["Ru", -0.677, 4.118, 20.892], ["Ru", -2.029, 5.609, 22.602]]}}, "run_times": ["r²SCAN relaxation between two leads, in our DFT code, 2 runs (30 atoms): 27 to 52 s each on 16 vCPUs (AMD EPYC).", "r²SCAN relaxation of a bicrystal and its third vector, in our DFT code, 2 runs (84 to 140 atoms): 118 to 202 s each on 32 vCPUs (AMD EPYC, Intel Xeon).", "r²SCAN relaxation of a bicrystal and its third vector, in our DFT code, 2 runs (84 to 140 atoms): 11 to 19 s each on one H200.", "r²SCAN relaxation between two leads, in our DFT code, 2 runs (90 to 150 atoms): 109 to 332 s each on 32 vCPUs (AMD EPYC, Intel Xeon).", "r²SCAN transmission in our DFT code, 2 runs (138 to 230 atoms): 2,916 to 5,727 s each on 32 vCPUs (AMD EPYC 9755, Intel Xeon).", "PBEsol transmission in our DFT code, 2 runs (138 to 230 atoms): 1,725 to 6,530 s each on 32 vCPUs (AMD EPYC, Intel Xeon).", "LAK transmission in our DFT code, in which at least one calculation stopped for want of memory (230 atoms): 1,489 s on 32 vCPUs (Intel Xeon).", "LAK transmission in our DFT code (230 atoms): 384 s on one H100.", "r²SCAN transmission in our DFT code, 2 runs (46 atoms): 617 to 620 s each on 16 vCPUs (AMD EPYC, Intel Xeon).", "PBEsol transmission in our DFT code, 2 runs (46 atoms): 402 to 540 s each on 16 vCPUs (AMD EPYC).", "LAK transmission in our DFT code, 2 runs (46 atoms): 641 to 809 s each on 16 vCPUs (AMD EPYC, Intel Xeon).", "LAK transmission in our DFT code (138 atoms): 6,823 s on 32 vCPUs (Intel Xeon).", "r²SCAN relaxation of a bicrystal and its third vector, in our DFT code, 2 runs (28 atoms): 25 to 98 s each on 16 vCPUs (AMD EPYC, Intel Xeon)."]}